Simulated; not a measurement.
{"property": "XPS core-level shifts at a defect", "host": "zinc-blende BAs", "formula": "BAs", "space_group": "F-43m", "defect": "Zn on a site of B", "symbol": "Zn_B(-1)", "charge": -1, "series": ["Core-level shifts of the host's atoms around a guest on a site of B in zinc-blende BAs"], "method": "Every value is calculated by DFT, and not measured, in the plane-wave PAW program VASP 6.6.1. The cell has 216 sites, on a lattice from r²SCAN in our DFT code, with one mean-value k-point, a cutoff of 320 eV, a finer grid for the density than usual and the PAW files As_GW, B_GW and Zn. The start is the lowest state of this charge in an earlier search of many sites, shapes and spins, in r²SCAN and HSE06. Its relaxation is in the meta-GGA r²SCAN, as a closed shell. That state's bonds, charges and core levels are used to choose at most three atoms, within 5.5 Å of the defect. On that structure, r²SCAN, the screened hybrid HSE06 and the GGA PBEsol give each one's binding energy as the difference of two total energies (ΔSCF), without and with a whole core hole. Its electron leaves the cell, the valence electrons relax, and the atoms and the other core electrons are held. The hole has no spin, and there is no spin–orbit coupling. Such an energy holds a constant of the PAW file, so only its shift is given, from a reference in the same supercell. Our own code aligns each cell with the perfect one by its far atoms' core levels, and takes out the potential of a charged defect's images, as Kumagai and Oba's point charges (Phys. Rev. B 89, 195205) in the crystal's calculated static permittivity. Bader charges are from critic2, with the smooth valence density summed in the whole density's basins, so they can differ from all-electron ones. The warm-ups start from neutral atoms' density, which in a charged cell draws a harmless warning from VASP's mixer (BRMIX).", "definitions": "A positive shift is to a higher binding energy. It's that between two peaks of one sample, with one Fermi level, in the limit of few defects. A defect that moves the Fermi level also moves all the peaks together, which isn't counted. A charged defect's own potential is counted, with no screening by free carriers or by a nearby defect of the other sign. The initial-state part is from the Kohn–Sham core level in the ground state, and the screening part is the rest, which is negative where the electrons screen the hole better than at the reference. The final state is the one that an SCF with a closed shell reached, and there are no satellites, widths or intensities. Few atoms lie beside a dilute defect, so a shift doesn't show that its peak could be seen. A small v is a vacancy.", "lab_check": "This method missed its lab check, whose mark was a mean miss of 25%. On 36 shifts of a host's atom with one or two known bonds changed, r²SCAN's mean miss was 0.63 eV, or 56% of the measured shifts' mean size (59% in HSE06 and 52% in PBEsol). Of the 34 that were measured at 0.3 eV or more, it gave 33 the right sign and 1 almost no shift, but it gave the smaller shift of Si–H in silicon the wrong sign. All are lines of O, C, Si, Ge or As, so no metal's line was checked, and none was measured at a lone defect in a bulk crystal. They are of the same bond at a surface, at an interface or in a film, where its strain, screening and charge differ. Our shift was too large in 13 of the 14 where our defect was charged (mostly O–H), and too small in 15 of the 22 where it was neutral. On 6 shifts between two forms of a guest, mostly in heavily doped or implanted samples, r²SCAN's mean miss was 2.55 eV (89%), with every sign right. Most of that miss is from two shifts in SiO₂ between forms of opposite charge, which it made about 2.5 times too large.", "known_error": "In our tests in r²SCAN, a cell about twice as large moved 35 shifts at 16 charged defects by a mean 0.02 eV (1.5% of their mean size) and at most 0.08, and 12 shifts at 6 neutral ones by a mean 0.04 eV (6%) and at most 0.15, at a deep defect in silicon. A cutoff of 600 eV with harder PAW files for the light elements moved 20 shifts by a mean 0.01 eV (0.7%). Like atoms' core levels in the perfect cells differ by up to 0.04 eV, and mostly by under 0.01, so a shift of under 0.1 eV means little. Searching 47 defects again, with three times the random moves, found a state that was over 0.1 eV lower at 5 of their 154 stable charges (3%), all in oxides.", "notes": ["Zn's own line isn't given, as this defect is the reference for Zn's other forms in this crystal.", "With one k-point, atoms that should be alike beside a deep defect in silicon can differ in their places and shifts, and the most shifted of them is the one given. This host has shown the same error.", "This PAW file for As freezes the shallow 3d shell that holds the hole, which can put its shifts off, above all beside O or F. ", "In our test on one pair of gas molecules, the frozen core of this PAW file for B made the B 1s shift 7% larger than all-electron ΔSCF's in PySCF."], "lines": [{"line": "As 3d", "atom": "As5", "which": "the As whose bonds the defect changes most, or one of several such, which is on or near a site of its own, 2.3 Å from the nearest part of the defect", "neighbours_in_r²SCAN": "3 B at 2.05 Å and 1 Zn at 2.27 Å", "Bader_charge_in_r²SCAN_e": -0.28, "against": "the line of As in the perfect crystal", "shift_eV": {"r²SCAN": -1.11, "HSE06": -1.13, "PBEsol": -1.04}, "agreement_between_methods": "The three methods agree on the sign. They span 0.09 eV, or 8% of their mean size.", "parts_in_r²SCAN_eV": {"initial_state": -1.1, "screening": -0.01}, "alignment_and_images_included_in_r²SCAN_eV": -0.28, "reference_sites_in_r²SCAN": [{"neighbours": "4 B at 2.07 Å", "Bader_charge_e": -0.17}]}, {"line": "B 1s", "atom": "B13", "which": "of the B at and around the defect, the one with the largest initial-state shift, which is on or near a site of its own, 3.4 Å from the nearest part of the defect", "neighbours_in_r²SCAN": "4 As at 2.05 to 2.08 Å", "Bader_charge_in_r²SCAN_e": 0.18, "against": "the line of B in the perfect crystal", "shift_eV": {"r²SCAN": -0.43, "HSE06": -0.43, "PBEsol": -0.42}, "agreement_between_methods": "The three methods agree on the sign. They span 0.01 eV, or 2% of their mean size.", "parts_in_r²SCAN_eV": {"initial_state": -0.43, "screening": 0.0}, "alignment_and_images_included_in_r²SCAN_eV": -0.27, "reference_sites_in_r²SCAN": [{"neighbours": "4 As at 2.07 Å", "Bader_charge_e": 0.17}]}], "structure_in_r²SCAN": {"shape": "One Zn lies on a 4-fold site of B, with 4 As at 2.27 Å.", "largest_force_eV_per_Å": 0.02, "triplet_above_the_closed_shell_at_this_structure_and_k_point_eV": 1.73, "nearest_and_most_shifted_atoms": {"columns": "atom, x, y and z (Å from the defect's middle), Bader charge (e), and initial-state shift (eV; As 3d and B 1s) from its own site in the perfect crystal, or for one of the defect's own atoms from its reference", "rows": ["Zn1 0.000 0.000 0.000 +0.38 –", "As2 1.308 1.309 1.307 -0.28 -1.10", "As3 -1.307 1.308 -1.308 -0.28 -1.10", "As4 -1.309 -1.308 1.309 -0.28 -1.08", "As5 1.309 -1.308 -1.309 -0.28 -1.10", "B6 -0.018 -2.431 2.432 +0.18 -0.42", "B7 -2.432 -2.431 0.018 +0.18 -0.42", "B8 -2.432 -0.018 2.432 +0.18 -0.42", "B9 2.432 2.433 0.019 +0.18 -0.43", "B10 -0.019 2.433 -2.432 +0.18 -0.43", "B11 2.433 -0.018 -2.433 +0.18 -0.43", "B12 2.434 0.021 2.432 +0.18 -0.43", "B13 -2.432 0.021 -2.434 +0.18 -0.43", "B14 0.021 2.435 2.432 +0.18 -0.43", "B15 2.435 -2.432 -0.020 +0.18 -0.43", "B16 -2.432 2.435 -0.021 +0.18 -0.43"]}, "primitive_cell_Å": ["2.3922 -2.3922 0.0000", "-2.3922 0.0000 -2.3922", "2.3922 2.3922 0.0000"], "supercell_matrix": [[-3, 0, 3], [-3, 0, -3], [-3, -6, -3]], "nearest_image_Å": 14.4}, "run_times": ["r²SCAN relaxation in VASP, with core levels and a triplet's single point (216 atoms): 785 s on 16 vCPUs (AMD EPYC).", "r²SCAN relaxation of the perfect cell in VASP, with core levels (216 atoms): 364 s on 16 vCPUs (AMD EPYC).", "r²SCAN single point in VASP, and its Bader charges in critic2, 2 runs (216 atoms): 306 to 492 s each on 16 vCPUs (AMD EPYC).", "r²SCAN single points without a core hole and with each, in VASP, from a semilocal warm-up, 3 runs (216 atoms): 257 to 487 s each on 16 vCPUs (AMD EPYC, Intel Xeon).", "HSE06 single point without a core hole, in VASP, from a semilocal warm-up, 2 runs (216 atoms): 730 to 742 s each on 16 vCPUs (AMD EPYC).", "HSE06 single point with a core hole, in VASP, from a semilocal warm-up, 4 runs (216 atoms): 814 to 985 s each on 16 vCPUs (AMD EPYC, Intel Xeon).", "PBEsol single points without a core hole and with each, in VASP, from a semilocal warm-up, 3 runs (216 atoms): 225 to 401 s each on 16 vCPUs (AMD EPYC).", "PBEsol single point without a core hole, in VASP, from a semilocal warm-up (216 atoms): 82 s on 16 vCPUs (AMD EPYC)."]}